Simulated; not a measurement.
{"formula": "Tb2Os3Si5", "space_group": "P4/mnc", "property": "plasma frequency and Fermi velocity", "method": {"name": "r²SCAN", "program": "Our DFT code and BoltzTraP2 26.3.1", "known_error": "In our tests on 28 metals, its plasma frequencies missed the measured ones by 13% in the median and were mostly too high, most of all in the magnets Fe and FeSn, at 1.7 and 2.6 times the measured."}, "notes": ["BoltzTraP2 interpolated the bands from 240 irreducible k-points. The sums over the Fermi surface are at 300 K, without spin–orbit coupling. The plasma frequency is Drude's, unscreened. All electrons are taken to have one mean free path λ, which isn't calculated. Correlations that make electrons heavier are left out.", "The remaining notes are on the crystal's structure and ground state.", "Tb is calculated as trivalent, with its 4f electrons held in the core, so their moment and levels are left out. Its PAW file is pslibrary's, regenerated with an added f projector that was set by agreement with VASP.", "The ground state's values with spin–orbit coupling are our DFT code's without it, plus the changes that VASP finds in r²SCAN, since our DFT code can't add it with our PAW files that hold 4f electrons in the core."], "caution": "The crystal's structure or ground state is in some doubt; see the notes after the results.", "structure": {"cell": {"a": 10.698, "c": 5.679}, "sites": [["Tb", "8h", 0.0715, 0.2356, 0], ["Os", "4d", 0, 0.5, 0.25], ["Os", "8h", 0.3539, 0.6262, 0], ["Si", "4e", 0, 0, 0.2598], ["Si", "8g", 0.1727, 0.6727, 0.25], ["Si", "8h", 0.1795, 0.4752, 0]], "relaxed_in": "r²SCAN", "starting_structure": "a calculated one from the Materials Project"}, "values": {"plasma_frequency_eV": 1.68, "rms_fermi_velocity_1e5_m_per_s": 2.75, "resistivity_times_mean_free_path_1e-16_ohm_m2": 51.3, "lowest_plasma_frequency_eV": 1.47, "highest_plasma_frequency_eV": 2.03, "resistivity_times_mean_free_path_along_best_axis_1e-16_ohm_m2": 37.1, "resistivity_times_mean_free_path_along_worst_axis_1e-16_ohm_m2": 63.6}, "ground_state": {"method": "r²SCAN", "program": "our DFT code", "energy_above_hull_meV_per_atom": 0, "magnetic_order_without_4f_moments": "none"}, "notes_on_the_results": {"notes": ["The plasma frequency is 1.47 eV in the ab plane and 2.03 along c, with a root mean square of 1.68. On their own k-mesh, these sums have 0.23 states per eV and atom at the Fermi level.", "The resistivity times λ is 63.6 × 10⁻¹⁶ Ω m² in the ab plane and 37.1 along c, with a harmonic mean of 51.3.", "The remaining notes are on the crystal's structure and ground state.", "Learned potentials relaxed some other structures of this formula and put them higher, and DFT didn't calculate them, so one may still be lower."]}, "run_times": {"this_property": ["Our DFT code, r²SCAN single point with band energies, 7 runs (40 atoms, 72 k-points): from 21 s (bands at 21 k-points) to 3.2 min (bands at 320 k-points) on 16 vCPUs, summing to 13 min.", "BoltzTraP2, band interpolation and Boltzmann transport, 4 runs (40 atoms, 10 bands): from 2 s (21 irreducible k-points) to 3 s (240 irreducible k-points) on 4 vCPUs (Intel Xeon), summing to 11 s.", "Together these used 3.4 vCPU-hours."]}}